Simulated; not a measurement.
{"film": "amorphous In–Sn oxide (In:Sn = 5:1)", "defect": "one added H", "series": "Added H atoms in amorphous In–Sn oxide (In:Sn = 5:1), from site to site", "method": "Plane-wave PAW DFT in our DFT code, at the one k-point (¼, ¼, ¼) and at the film's own fixed lattice. r²SCAN found the structures, with the middle of a smooth cutoff at 330 eV in the searches and then at 540 eV. HSE06, DD-PBE0 and HISS are single points at those structures, at 510 eV. DD-PBE0 has 1/ε∞ = 0.242 of exact exchange, by the film's calculated ε∞, and HISS is a double range-separated hybrid. An even number of electrons was relaxed without spin, and then tested for a lower magnetic state in r²SCAN, but in the hybrids only at saddles with a narrow gap. \"HSE06, relaxed\" is no single point, but has each structure converged again in HSE06. At each charge DFT relaxed starting structures about the site, and for a full shell that stayed there a learned potential proposed more. The lowest form at the site was taken, which needn't be the lowest in the cell. Where hops were searched, it then settled, step by step, into any lower minimum that it reaches with its electrons kept, either over less than 0.2 eV or, if that minimum is no hop away, by a way no higher than its lowest hop. Values are for the settled form unless they say otherwise. H was searched throughout one sphere, of radius 3.5 Å about an O, so its forms lie at different places. At +1 it's a hydroxyl. At −1 it was searched as H⁻ on metal, and separately as a hydroxyl beside two electrons that metals trap within 4.2 Å of the H, and a level takes the lower of those in each method unless it says otherwise. That second search mostly began by drawing two metals together as the O between them made way, or by making room for a lone pair on any Sn, Sb or Ge. It had no learned potential, hops or settling, so how fast its form arises is unknown, and charge 0 wasn't started from it. A hop moves an O or H by over 1.5 Å to another site, or changes what an H is bonded to. It keeps any trapped electrons at every minimum and saddle on its way, and in r²SCAN has a barrier back of at least 0.15 eV. Its barrier is r²SCAN's highest saddle over the start, with no zero-point energy or correction for images. Where it has several, those within 0.1 eV of that one were tested too, and some lower ones, as where its prefactor is large. Its rate adds the waiting time over any of them that lengthens the wait by a quarter or more in some method. An untested one may still be the slowest. A rate is along that one way, and counts no time in any minimum but the start. A hop's end may fall further. A single hop may be undone, so these aren't the activation energies of diffusion. Climbing-image nudged elastic bands (NEBs) ran towards the likeliest neighbouring minima. A saddle was sought at each hump, and any that converged was relaxed down both sides, until saddles, or NEBs with no hump, joined the two ends, or a few rounds had run. The lowest hops found are given, with each sort of end in turn. Rates are from harmonic transition-state theory with quantum modes and no thermal expansion, times Skodje and Truhlar's tunnelling factor for a parabolic barrier. A prefactor is one saddle's rate divided by exp(−barrier/kT), so it includes the zero-point energy, which the barrier leaves out. Every method's rate has r²SCAN's prefactor, in which any other mode within 15 cm⁻¹ of zero counts as 15. The modes are the whole cell's, at the lower cutoff. Structures and charges are r²SCAN's. A metal counts as bonded to O and to H within 2.65 and 2.45 Å for In and 2.6 and 2.35 Å for Sn. A bond to O is broken or made if it passes that by 0.15 Å on both sides. Coordinates are in Å from the O, the vacant site, the H or the middle of two H.", "film's_making": "The film is modelled by 6 cubic and periodic cells of 155 atoms, with no surface and no hydrogen of their own. They're fully oxidised (In at +3, Sn at +4), so no cation dopes them, and they have no carriers. A learned potential cooled each from a melt, at 30 K/ps from 1,900 to 700 K, at no pressure. Its cations began mixed at random, and cells so small can't show whether they would separate. 3 more of this film's cells were dropped for beginning to crystallise. r²SCAN relaxed the cells to zero pressure, though a cube keeps a shear stress, mostly of 1 to 2 GPa, and aged them: it put a vacancy (neutral, and +2) or a proton at each O, or a hydride beside each metal atom, relaxed, undid that and relaxed again, and kept forms that were over 0.04 eV lower with no O–O or metal–metal bond. A wider search can still find lower ones. A sputtered or ALD film isn't made so, and its structure may differ.", "known_errors": "A random sample of defects was repeated, across some tens of amorphous oxides of In or Sn with various other cations. At the same structures, 55 r²SCAN barriers differed in VASP by 0.04 eV (root mean square; 5% of their mean). Against the RPA at the same structures, 227 barriers differed by 14% of their mean in r²SCAN, 8% in HSE06, 7% in DD-PBE0 and 18% in HISS (root mean squares). On average r²SCAN's were 7% lower, and HISS's 7% higher. The following tests are of the same methods in amorphous In–Ga–Zn oxides, and not in this film. At 34 sites r²SCAN's search was repeated with twice the effort and another seed. Of their 50 lowest barriers, 37 stayed within 0.05 eV. The rest moved by a median of 24%, and three several-fold, mostly as the defect began in another form. At the full cutoff and with opposite finite differences, 12 hops' r²SCAN prefactors moved by 0.08 of a decade (root mean square; 20%), but the harmonic approximation itself wasn't tested. Converged again in cells eight times as large, in r²SCAN at the lower cutoff, 61 barriers moved by 0.10 eV (root mean square; 12% of their mean), and most where the defect rearranges the film widely. Nine more had saddles whose filled level lay over r²SCAN's conduction edge or within 0.3 eV of it, and at least four of those ionised. Even with their electrons kept at the defect, the nine fell by 25% on average (17% in HSE06 at those structures), and two by over 75%. ", "lab_check": "Nothing that this method gives for defects in this film has been checked against measurements. Against six measured amorphous oxides with Sn or Mg, HSE06's gaps were on average 31% too narrow, and HISS's and DD-PBE0's 12 and 15% off (root mean squares). What follows is of the same method in oxides of In, Ga and Zn alone. We found no measurement of single hops in a film, or of H⁻'s, so only H⁺'s long-range diffusion was tested. For H⁺ in crystalline In₂O₃, HSE06's diffusivity at 450 °C was 6 times the measured one, within our bar of 30 times, but its activation energy was 44% (0.21 eV) too high, which misses our bar of 25%. In amorphous InGaZnO₄, HSE06's diffusivity (a geometric mean of eight cells) was off from four measured ones by a factor of 12 (from the logarithms' root mean square), within the bar of 30, being about 12 times too low at 100 °C and 19 times too high at 400. Its activation energy was 54% (0.44 eV) over the slope through those four, which misses the bar of 25%, and the other methods' were 46 to 68% over. The search was widened after the first comparison, in which HSE06 had a factor of 14 and 61%. The four are from one study, by way of a later paper's figure, of films rich in H whose ratio we took to be 1:1:1, and don't lie on one line: deuterium's slope up to 200 °C is 0.89 eV, and H's from 300 °C is 1.29. In crystalline ZnO, where we set no bar as measured slopes disagree, HSE06's diffusivity at 300 °C was about 85 times two measured ones, which traps may lower. Models of films' anneals and transistors' drift that were built on like calculations have missed their tests against measurements.", "cell": {"atoms": "In50 Sn10 O95", "side_Å": 12.67, "film's_density_g/cm³": 6.92}, "site": "cell 4, site 136, an O that was chosen at random, apart from its cell's others", "charges": [{"charge": "+1", "start": {"hydrogen_is": "a hydroxyl", "hydrogen": [{"nearest_O_Å": 0.999, "next_O_Å": 1.64, "between_those_O_Å": 2.62, "nearest_O's_metals": "Sn at 2.08 Å (6 O), In at 2.18 Å (6 O), In at 2.64 Å (7 O)", "Bader_charge_e": 0.6}]}, "search": "18 relaxations at neighbouring places, 50 NEBs and 49 saddles", "hops": [{"hop": "the proton moves to another O", "saddles_on_the_way": 2, "H_moves_Å": [1.5], "film's_change": {"furthest_move": "In by 1.54 Å", "move_over_0.5_Å": "2 In and 1 O", "bonds_broken": "5 In–O", "bonds_made": "4 In–O"}, "saddle": {"its_unstable_mode_moves_most": "H", "hydrogen": [{"nearest_O_Å": 1.112, "next_O_Å": 1.32, "between_those_O_Å": 2.41, "nearest_O's_metals": "Sn at 2.02 Å (6 O), In at 2.10 Å (6 O)", "Bader_charge_e": 0.62}], "atoms_within_3.5_Å_of_the_moving_H_xyz": "H 0.00 0.00 0.00; O 0.78 0.79 0.05; O -0.65 -1.14 -0.16; In 2.08 -0.80 0.47; O -0.77 0.41 2.29; In -2.14 -0.08 -1.36; Sn 0.34 2.07 1.56; O -0.72 1.25 -2.24; In 1.19 0.59 -2.58; In -1.99 -1.37 1.68; O -2.67 1.35 0.24; O 2.80 -0.11 -1.49; In -0.25 -2.76 -1.59; O 1.92 -0.88 2.50; O 1.67 -2.79 -0.49; O -0.67 3.34 0.28", "imaginary_wavenumber_cm⁻¹": 194}, "end": {"hydrogen_is": "a hydroxyl", "hydrogen": [{"nearest_O_Å": 1.004, "next_O_Å": 1.58, "between_those_O_Å": 2.57, "nearest_O's_metals": "In at 2.21 Å (6 O), In at 2.25 Å (6 O), In at 2.31 Å (6 O)", "Bader_charge_e": 0.61}]}, "end_over_the_start_eV": {"r²SCAN": 0.29, "HSE06": 0.37, "DD-PBE0": 0.36, "HISS": 0.45, "HSE06, relaxed": 0.38}, "barrier_eV": {"r²SCAN": 0.46, "HSE06": 0.54, "DD-PBE0": 0.54, "HISS": 0.66, "HSE06, relaxed": 0.56}, "barrier's_range_across_methods": {"eV": 0.2, "percent_of_their_mean": 36}, "repeats": [{"method": "r²SCAN in VASP 6.6.1, with its usual PAW potentials (In_d, Sn_d, O and H), at 600 eV and at the same k-point and structures. Where a filled level lies within 0.5 eV of the conduction edge, the lower of a singlet and a triplet is taken. A charged cell's PBEsol start warns of BRMIX, as it begins from neutral atoms.", "barrier_eV": 0.43}], "zero-point_change_eV": -0.11, "rates": {"100 °C": {"prefactor_THz": 58.0, "log10_of_the_rate_per_second": {"r²SCAN": 7.6, "HSE06": 6.5, "DD-PBE0": 6.5, "HISS": 4.9, "HSE06, relaxed": 6.2}, "range_in_decades": 2.7, "H's_rate_over_D's": 2.3}, "250 °C": {"prefactor_THz": 25.0, "log10_of_the_rate_per_second": {"r²SCAN": 9.0, "HSE06": 8.2, "DD-PBE0": 8.2, "HISS": 7.1, "HSE06, relaxed": 8.0}, "range_in_decades": 1.9, "H's_rate_over_D's": 1.8}, "400 °C": {"prefactor_THz": 16.0, "log10_of_the_rate_per_second": {"r²SCAN": 9.8, "HSE06": 9.2, "DD-PBE0": 9.2, "HISS": 8.3, "HSE06, relaxed": 9.0}, "range_in_decades": 1.5, "H's_rate_over_D's": 1.6}}}, {"hop": "the proton moves to another O", "saddles_on_the_way": 1, "at_the_highest": "H turns on its O", "H_moves_Å": [2.61], "film's_change": {"furthest_move": "O by 0.72 Å", "move_over_0.5_Å": "1 O", "bonds_broken": "1 In–O", "bonds_made": "1 In–O"}, "saddle": {"its_unstable_mode_moves_most": "H", "hydrogen": [{"nearest_O_Å": 0.956, "next_O_Å": 1.95, "between_those_O_Å": 2.61, "nearest_O's_metals": "Sn at 2.05 Å (6 O), In at 2.14 Å (6 O)", "Bader_charge_e": 0.57}], "atoms_within_3.5_Å_of_the_moving_H_xyz": "H 0.00 0.00 0.00; O -0.02 0.02 0.96; O 1.53 -0.57 -1.07; In -0.04 -0.04 -2.26; O -1.87 0.47 -1.45; O 0.30 2.06 -1.36; In 1.99 1.62 0.09; In -0.66 -1.90 1.66; Sn -0.95 1.43 2.10; O -2.24 -2.05 0.41; O 2.71 0.31 1.51; O 0.65 2.68 1.49; O -0.28 -2.26 -2.33; Sn 1.55 -2.60 -1.28; Sn -1.78 2.54 -1.27; O -1.99 -0.31 2.71; O -1.99 2.61 0.80; O 0.16 -3.45 0.20", "imaginary_wavenumber_cm⁻¹": 657}, "end": {"hydrogen_is": "a hydroxyl", "hydrogen": [{"nearest_O_Å": 1.041, "next_O_Å": 1.5, "between_those_O_Å": 2.5, "nearest_O's_metals": "In at 2.11 Å (6 O), In at 2.19 Å (6 O), In at 2.20 Å (6 O)", "Bader_charge_e": 0.62}]}, "end_over_the_start_eV": {"r²SCAN": 0.04, "HSE06": 0.16, "DD-PBE0": 0.15, "HISS": 0.27, "HSE06, relaxed": 0.15}, "barrier_eV": {"r²SCAN": 0.53, "HSE06": 0.55, "DD-PBE0": 0.54, "HISS": 0.55, "HSE06, relaxed": 0.55}, "barrier's_range_across_methods": {"eV": 0.02, "percent_of_their_mean": 4}, "zero-point_change_eV": -0.05, "rates": {"100 °C": {"prefactor_THz": 76.0, "log10_of_the_rate_per_second": {"r²SCAN": 6.7, "HSE06": 6.5, "DD-PBE0": 6.6, "HISS": 6.4, "HSE06, relaxed": 6.5}, "range_in_decades": 0.3, "H's_rate_over_D's": 1.6}, "250 °C": {"prefactor_THz": 66.0, "log10_of_the_rate_per_second": {"r²SCAN": 8.7, "HSE06": 8.6, "DD-PBE0": 8.6, "HISS": 8.5, "HSE06, relaxed": 8.5}, "range_in_decades": 0.2, "H's_rate_over_D's": 1.4}, "400 °C": {"prefactor_THz": 65.0, "log10_of_the_rate_per_second": {"r²SCAN": 9.8, "HSE06": 9.7, "DD-PBE0": 9.7, "HISS": 9.7, "HSE06, relaxed": 9.7}, "range_in_decades": 0.1, "H's_rate_over_D's": 1.3}}}, {"hop": "the proton moves to another O", "saddles_on_the_way": 2, "H_moves_Å": [2.18], "film's_change": {"furthest_move": "In by 0.99 Å", "move_over_0.5_Å": "2 In and 4 O", "bonds_broken": "3 In–O and 1 Sn–O", "bonds_made": "3 In–O"}, "saddle": {"its_unstable_mode_moves_most": "H", "hydrogen": [{"nearest_O_Å": 1.003, "next_O_Å": 1.69, "between_those_O_Å": 2.54, "nearest_O's_metals": "Sn at 2.01 Å (6 O), In at 2.13 Å (6 O)", "Bader_charge_e": 0.62}], "atoms_within_3.5_Å_of_the_moving_H_xyz": "H 0.00 0.00 0.00; O 0.81 0.43 -0.40; O -0.59 -0.48 1.51; O -0.21 -1.98 -0.95; Sn 0.79 1.91 0.97; In 1.78 -1.46 -0.31; O -2.34 0.62 -0.50; In -1.71 -0.83 -2.06; O -0.32 2.89 -0.45; In -1.72 -2.19 0.97; O -0.34 0.50 -2.97; In -2.26 0.84 1.92; O 2.10 -1.54 1.72; O -0.49 1.87 2.50; O 2.12 1.14 2.27; In 0.74 -0.34 3.28", "imaginary_wavenumber_cm⁻¹": 128}, "end": {"hydrogen_is": "a hydroxyl", "hydrogen": [{"nearest_O_Å": 0.985, "next_O_Å": 1.78, "between_those_O_Å": 2.69, "nearest_O's_metals": "In at 2.15 Å (6 O), In at 2.25 Å (6 O), In at 2.40 Å (6 O)", "Bader_charge_e": 0.59}]}, "end_over_the_start_eV": {"r²SCAN": 0.37, "HSE06": 0.35, "DD-PBE0": 0.34, "HISS": 0.35}, "barrier_eV": {"r²SCAN": 0.66, "HSE06": 0.65, "DD-PBE0": 0.65, "HISS": 0.7, "HSE06, relaxed": 0.67}, "barrier's_range_across_methods": {"eV": 0.05, "percent_of_their_mean": 7}, "zero-point_change_eV": -0.02, "rates": {"100 °C": {"prefactor_THz": 9.2, "log10_of_the_rate_per_second": {"r²SCAN": 4.0, "HSE06": 4.1, "DD-PBE0": 4.2, "HISS": 3.5, "HSE06, relaxed": 4.0}, "range_in_decades": 0.7, "H's_rate_over_D's": 1.2}, "250 °C": {"prefactor_THz": 8.5, "log10_of_the_rate_per_second": {"r²SCAN": 6.6, "HSE06": 6.6, "DD-PBE0": 6.7, "HISS": 6.2, "HSE06, relaxed": 6.5}, "range_in_decades": 0.5, "H's_rate_over_D's": 1.2}, "400 °C": {"prefactor_THz": 8.3, "log10_of_the_rate_per_second": {"r²SCAN": 8.0, "HSE06": 8.0, "DD-PBE0": 8.1, "HISS": 7.7, "HSE06, relaxed": 7.9}, "range_in_decades": 0.4, "H's_rate_over_D's": 1.1}}, "notes": ["At the end, relaxing in HSE06 led to another structure, with a move of 0.6 Å, so that has no value."]}]}, {"charge": "−1", "start": {"hydrogen_is": "H on metal", "hydrogen": [{"nearest_O_Å": 2.397, "its_metals": "Sn at 1.79 Å (5 O), In at 1.95 Å (5 O)", "Bader_charge_e": -0.45}]}, "search": "84 relaxations at neighbouring places, 31 NEBs and 34 saddles", "ionising": "It can give electrons to the conduction band, as it becomes a hydroxyl. In r²SCAN the lowest such way found has its top 1.43 eV over the start. That is only an upper bound, and has no rate, since the band lies well over its true edge at this k-point.", "hops": [{"hop": "H moves among the metals", "saddles_on_the_way": 3, "H_moves_Å": [3.52], "film's_change": {"furthest_move": "O by 2.27 Å", "move_over_0.5_Å": "7 O", "bonds_broken": "11 In–O", "bonds_made": "11 In–O"}, "saddle": {"its_unstable_mode_moves_most": "O", "hydrogen": [{"nearest_O_Å": 2.276, "its_metals": "In at 1.74 Å (5 O), In at 2.31 Å (5 O)", "Bader_charge_e": -0.38}], "moving_O's_metals": "In at 2.12 Å (6 O), In at 2.16 Å (5 O), In at 2.51 Å (6 O), In at 2.57 Å (6 O)", "atoms_within_3.5_Å_of_the_moving_O_xyz": "O 0.00 0.00 0.00; In 1.84 -0.08 1.05; In -0.91 1.17 -1.56; In -1.40 -0.27 2.06; In 0.64 -1.40 -2.06; O 0.40 -1.36 2.28; O -1.48 -0.85 -2.14; O 0.96 0.61 -2.74; O 1.22 1.44 2.38; H -0.31 2.78 -1.24; O -3.13 0.16 0.83; O 0.62 -3.18 -0.89; In 0.59 -3.10 1.18; In 0.00 2.95 1.67; O -1.81 -2.83 0.55; O 3.20 1.22 -0.16; In -2.99 -1.47 -0.81; O 2.68 -2.03 0.85", "imaginary_wavenumber_cm⁻¹": 94}, "end": {"hydrogen_is": "H on metal", "hydrogen": [{"nearest_O_Å": 2.497, "its_metals": "In at 1.89 Å (5 O), In at 2.05 Å (5 O)", "Bader_charge_e": -0.46}]}, "end_over_the_start_eV": {"r²SCAN": 0.98, "HSE06": 0.88, "DD-PBE0": 0.89, "HISS": 0.76, "HSE06, relaxed": 0.87}, "barrier_eV": {"r²SCAN": 1.28, "HSE06": 1.11, "DD-PBE0": 1.11, "HISS": 0.94, "HSE06, relaxed": 1.13}, "barrier's_range_across_methods": {"eV": 0.34, "percent_of_their_mean": 30}, "repeats": [{"method": "r²SCAN in VASP 6.6.1, with its usual PAW potentials (In_d, Sn_d, O and H), at 600 eV and at the same k-point and structures. Where a filled level lies within 0.5 eV of the conduction edge, the lower of a singlet and a triplet is taken. A charged cell's PBEsol start warns of BRMIX, as it begins from neutral atoms.", "barrier_eV": 1.34}], "zero-point_change_eV": 0.0, "other_saddles_that_slow_it": [{"over_r²SCAN's_highest_eV": {"r²SCAN": -0.04, "HSE06": 0.01, "DD-PBE0": 0.01, "HISS": 0.04}, "imaginary_wavenumber_cm⁻¹": 40, "zero-point_change_eV": -0.02, "prefactor_THz": {"100 °C": 49.0, "250 °C": 48.0, "400 °C": 48.0}}], "rates": {"100 °C": {"prefactor_THz": 22.0, "log10_of_the_rate_per_second": {"r²SCAN": -3.9, "HSE06": -1.8, "DD-PBE0": -1.9, "HISS": 0.2, "HSE06, relaxed": -2.1}, "range_in_decades": 4.1, "H's_rate_over_D's": 1.2}, "250 °C": {"prefactor_THz": 24.0, "log10_of_the_rate_per_second": {"r²SCAN": 1.0, "HSE06": 2.5, "DD-PBE0": 2.4, "HISS": 4.0, "HSE06, relaxed": 2.3}, "range_in_decades": 2.9, "H's_rate_over_D's": 1.1}, "400 °C": {"prefactor_THz": 25.0, "log10_of_the_rate_per_second": {"r²SCAN": 3.7, "HSE06": 4.9, "DD-PBE0": 4.8, "HISS": 6.0, "HSE06, relaxed": 4.7}, "range_in_decades": 2.3, "H's_rate_over_D's": 1.1}}, "notes": ["Its rates, and H's over D's (in r²SCAN), count the other saddle given too, while the barrier and the prefactor beside them are those of r²SCAN's highest alone. A height over it is from single points at both saddles, as the search left them, with spin tested only at a narrow gap. Relaxed HSE06 takes HSE06's."]}, {"hop": "H moves among the metals", "saddles_on_the_way": 3, "H_moves_Å": [4.43], "film's_change": {"furthest_move": "O by 2.26 Å", "move_over_0.5_Å": "8 O", "bonds_broken": "7 In–O", "bonds_made": "7 In–O"}, "saddle": {"its_unstable_mode_moves_most": "H", "hydrogen": [{"nearest_O_Å": 2.382, "its_metals": "In at 1.83 Å (5 O)", "Bader_charge_e": -0.38}], "atoms_within_3.5_Å_of_the_moving_H_xyz": "H 0.00 0.00 0.00; In 1.30 -0.94 -0.86; O -0.71 -1.85 -1.33; O -0.99 1.99 -1.08; O 1.78 -1.02 1.44; O 2.11 1.39 -0.47; In -2.38 -1.07 -0.03; O -0.04 1.78 2.03; In 1.90 1.16 1.63; O -1.55 -1.70 1.80; O -2.81 0.73 1.19; In -1.47 0.42 2.84; Sn 0.83 2.90 -1.18; Sn -2.05 1.13 -2.55; In 0.35 -2.32 2.59", "imaginary_wavenumber_cm⁻¹": 64}, "end": {"hydrogen_is": "H on metal", "hydrogen": [{"nearest_O_Å": 2.01, "its_metals": "In at 1.67 Å (4 O)", "Bader_charge_e": -0.23}]}, "end_over_the_start_eV": {"r²SCAN": 1.48, "HSE06": 1.19, "DD-PBE0": 1.21, "HISS": 0.96, "HSE06, relaxed": 1.15}, "barrier_eV": {"r²SCAN": 1.78, "HSE06": 1.64, "DD-PBE0": 1.65, "HISS": 1.58, "HSE06, relaxed": 1.66}, "barrier's_range_across_methods": {"eV": 0.2, "percent_of_their_mean": 12}, "zero-point_change_eV": -0.01, "rates": {"100 °C": {"prefactor_THz": 4.5, "log10_of_the_rate_per_second": {"HSE06": -9.5, "DD-PBE0": -9.7, "HISS": -8.7, "HSE06, relaxed": -9.7}, "range_in_decades": 1.1, "H's_rate_over_D's": 1.3}, "250 °C": {"prefactor_THz": 4.1, "log10_of_the_rate_per_second": {"HSE06": -3.2, "DD-PBE0": -3.3, "HISS": -2.6, "HSE06, relaxed": -3.3}, "range_in_decades": 0.8, "H's_rate_over_D's": 1.2}, "400 °C": {"prefactor_THz": 3.9, "log10_of_the_rate_per_second": {"HSE06": 0.3, "DD-PBE0": 0.2, "HISS": 0.8, "HSE06, relaxed": 0.2}, "range_in_decades": 0.6, "H's_rate_over_D's": 1.1}}, "notes": ["At the saddle, in r²SCAN, the highest filled level lies over the conduction edge or within 0.3 eV of it, so in a larger cell the band may take its electrons."]}]}], "note_on_the_runs": "A run of rough relaxations has up to four, with the time of all and the steps of the longest.", "run_times": ["rough r²SCAN relaxations of a search, in our DFT code, 29 runs (156 atoms): 207 to 1,260 s each on 4 vCPUs (AMD EPYC, AMD EPYC 9755, Intel Xeon).", "rough r²SCAN bands, with their saddles and descents, in our DFT code, 81 runs (156 atoms): 181 to 5,388 s each on 4 vCPUs (AMD EPYC, AMD EPYC 9755, Intel Xeon).", "r²SCAN saddle search and single point, in our DFT code, 6 runs (156 atoms): 229 to 422 s each on 8 vCPUs (AMD EPYC 9755, Intel Xeon).", "single points in HSE06, DD-PBE0, HISS, with the search for lower states, in our DFT code, 10 runs (156 atoms): 36 to 56 s each on one H100.", "HSE06 saddle search and single point, in our DFT code, 5 runs (156 atoms): 27 to 31 s each on one H100.", "r²SCAN relaxation and single point, in our DFT code, 5 runs (156 atoms): 195 to 227 s each on 8 vCPUs (AMD EPYC 9755).", "HSE06 relaxation and single point, in our DFT code, 5 runs (156 atoms): 21 to 35 s each on one H100.", "the whole cell's rough r²SCAN force constants, by finite differences, in our DFT code, 8 runs (156 atoms): 139 to 186 s each on one H100.", "single points in r²SCAN, HSE06, DD-PBE0, HISS, with the search for lower states, in our DFT code, 2 runs (156 atoms): 38 to 46 s each on one H100."]}